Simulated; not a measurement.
{"formula": "Cs4PbBr6", "space_group": "R-3c", "property": "the optical frequencies, with the atoms that move in each", "method": {"name": "lattice dynamics at Γ, starting from the crystal as relaxed in r²SCANh", "program": "our DFT code", "run_in": "r²SCANh", "as_run": ["Our DFT code calculated the vibrations at Γ by perturbation theory in r²SCANh, for the relaxed crystal. The force constants come from a coarser k-mesh than usual, and are corrected by the change that r²SCAN shows between the two."], "in_general": "The harmonic frequencies at the zone centre of the primitive cell are calculated in the ground state's own method and magnetic order, for a metal or an insulator. They leave out the longitudinal shift, anharmonicity and the rest of the zone, so they can't show that a crystal is stable. Against 15 or more crystals' measurements, r²SCAN's and HSE06's highest frequency was typically 2 or 3% off, more if soft. Our DFT code gives the force constants, or VASP the forces on displaced atoms, from which our own scripts take them. The scripts impose the crystal's symmetry and the acoustic sum rule, and find the modes."}, "notes": ["Our DFT code calculated the vibrations at Γ by perturbation theory in r²SCANh, for the relaxed crystal. The force constants come from a coarser k-mesh than usual, and are corrected by the change that r²SCAN shows between the two."], "values": {"lowest_optical_vibration_at_Γ_in_cm⁻¹": 20, "highest_vibration_at_Γ_without_the_longitudinal_shift_in_cm⁻¹": 123}, "structure": {"cell": {"a": 13.827, "c": 17.42}, "sites": [["Cs", "6a", 0, 0, 0.25], ["Cs", "18e", 0.3756, 0, 0.25], ["Pb", "6b", 0, 0, 0], ["Br", "36f", 0.0285, 0.1918, 0.3988]], "relaxed_in": "r²SCANh", "starting_structure": "a measured one from the Crystallography Open Database"}, "notes_on_the_results": {"notes": ["Optical vibrations at Γ in cm⁻¹, each with the element that has the largest share of its kinetic energy: 20 (×2, 66% Cs), 33 (×2, 44% Br), 35 (81% Cs), 36 (40% Pb), 38 (×2, 62% Cs), 38 (56% Cs), 39 (×2, 85% Cs), 41 (82% Cs), 43 (×2, 97% Cs), 43 (59% Br), 44 (49% Cs), 46 (×2, 60% Cs), 47 (×2, 74% Cs), 49 (72% Br), 51 (53% Cs), 51 (62% Br), 53 (×2, 48% Br), 55 (82% Br), 55 (×2, 83% Cs), 59 (×2, 84% Br), 60 (60% Cs), 61 (70% Br), 61 (×2, 87% Br), 65 (×2, 62% Br), 67 (×2, 68% Br), 69 (85% Cs), 71 (×2, 86% Br), 74 (×2, 96% Br), 78 (×2, 68% Br), 80 (×2, 76% Br), 84 (57% Br), 84 (99% Br), 84 (99% Br), 88 (×2, 46% Pb), 92 (53% Cs), 95 (45% Cs), 96 (51% Pb), 101 (×2, 99% Br), 103 (×2, 56% Br), 107 (×2, 97% Br), 121 (99% Br), 123 (100% Br). In a polar crystal these are the transverse frequencies.", "Each element's frequency in cm⁻¹, if one of its atoms moved in every primitive cell, all in step, with the other atoms held, as a root mean square over sites and directions: Cs 53, Pb 71 and Br 75. The root mean square of all the frequencies at Γ, with the three acoustic ones as zero, is 67 cm⁻¹."]}, "run_times": {"this_calculation": ["Our DFT code, r²SCANh DFPT Γ-point phonons with their ground state (22 atoms, 4 k-points): 6.2 min on 32 vCPUs (AMD EPYC).", "Our DFT code, r²SCAN DFPT Γ-point phonons with their ground state, 2 runs (22 atoms): 61 s (4 k-points) and 61 s (3×3×3 k-mesh) on 16 vCPUs (AMD EPYC).", "Together these used 3.9 vCPU-hours."]}}